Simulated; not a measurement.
{"film": "phosphosilicate glass with one P to eight Si", "guest": "Cr", "method": "Plane-wave PAW DFT in our DFT code, at Γ, in fixed periodic cells with one added atom of the guest. Many starts were proposed by a learned potential, and r²SCAN found every structure here, with a cutoff of 330 eV, coarse grids and a held total spin. Energies are single points at those structures, with a free spin and the program's search for lower electronic states, in r²SCAN, r²SCAN+rVV10 and PBEsol at 570 eV, and in HSE06 and DD-PBE0 at 510 eV. (The cutoffs are smooth, and the program's warnings quote their upper ends, 10% higher.) Another method may prefer another site, spin or path than r²SCAN's. DD-PBE0 is PBE0 with 1/ε∞ of exact exchange, here 0.46. A full shell with a wide gap was tested for a magnetic state only in r²SCAN. There is no spin–orbit coupling, and no thermal or zero-point term. A cell's highest filled and lowest empty Kohn–Sham levels are given where they lie at the guest, shifted for its images, which can put them outside the gap.", "cells": "The film is modelled by 5 periodic cells, with no surface, which were chosen from 12 for a low energy and a wide gap. Each was built from chosen groups, with no dangling bond, by Wooten, Winer and Weaire's bond switching on our own rough springs, at a chosen 2.2 g/cm³, so its chemistry is assumed, and a deposited film has more defects. The learned potential PET-MAD-S 1.6 then relaxed each, with or without a brief anneal, and kept whichever of 50 or more local disturbances lowered it, and r²SCAN+rVV10 relaxed it to zero stress. This record uses 3 of them.", "check_against_measurements": "We found no measured energy of solution or charge level to check these against. Ten ions' bonds in silica, two silicate glasses and As₂Se₃ were a mean of 3.7% from those in X-ray absorption, and mostly too long, which missed our mark of 3%. The measured ions have compensating charges nearby, which these lack, and six are in a glass of another composition.", "known_errors": "Cells scatter by a median 0.14 eV, and in 10 trials another seed's first search moved the stablest energy by a mean of 0.15 eV (each about 6% of a typical one), and at worst by 0.65 eV. In cells four times as large, 9 energies at charge +1 moved by a mean of 0.02 eV (about 1%), 16 at +2 by 0.10 eV (2%), and 10 at higher charges by 0.25 eV (5%), and at worst by 0.53 eV. About a tenth of charged sites have a potential that is centred away from the guest, and can be further off. VASP's r²SCAN, at the same structures, differed from 21 energies of solution by a mean of 0.04 eV (1.5%). A search twice as hard found a site over 0.1 eV lower for 16 of 81 charges, and ended that much higher for 3. Real films have rarer and deeper sites, and other defects, than a few small cells do, and their density may differ.", "film_alone": {"atoms_in_a_cell": {"Si": 32, "P": 4, "O": 74}, "density_g_per_cm3": 2.31, "r²SCAN_permittivity_at_Γ_as_a_median_of_three_cells": {"static": 4.0, "optical": 2.19}, "gap_at_Γ_eV": {"r²SCAN": 6.0, "r²SCAN+rVV10": 5.88, "PBEsol": 5.3, "HSE06": 7.1, "DD-PBE0": 10.04}}, "definitions": "An energy of solution is that of moving one atom from its own crystal (antiferromagnetic bcc Cr, relaxed in each semilocal method on a dense mesh), or from the vacuum, to the lowest site found in a cell. Any electrons go to or from the middle of that method's gap. A real contact sets another Fermi level, and each eV higher adds the charge × 1 eV, so a negative energy needn't mean that the metal dissolves. A charge is the whole cell's, and needn't be the guest's oxidation state. Its images are corrected by Kumagai and Oba's scheme. Charges from 0 to +3 were tried. A learned potential relaxed over 100 starts in a cell, in its voids and its bonds, and at each charge r²SCAN relaxed the lowest few and some others. In cell 3 r²SCAN also started from low sites found there for Mo. In cell 1 r²SCAN also started from low sites found there for Mo. In cell 2 r²SCAN also started from low sites found there for Mo. The guest replaces no atom, so a slow reaction with the film could end lower. A charge has values only if r²SCAN leaves no loose electron, hole or spin in the film in at least half of the cells, though the film's own bonds may take up or give a pair of electrons. A level under 0 or over the gap lies in a band. Two of the film's atoms count as bonded up to 0.33 Å over their covalent radii's sum, unless both are Si, Ge, B or P and they share two or more N, O or C neighbours. A bond is listed as broken or made only if their distance also changes by over 0.5 Å, and a metal's contacts with metals, Si or Ge aren't listed.", "stablest_charge_at_mid-gap": {"r²SCAN": "+1", "r²SCAN+rVV10": "+1", "PBEsol": "0", "HSE06": "+1", "DD-PBE0": "+2"}, "references'_moments_μB": {"the_free_atom": 6.0, "an_atom_of_its_crystal": {"r²SCAN": 2.4, "r²SCAN+rVV10": 2.4, "PBEsol": 0.0}}, "mean_charge_levels_over_the_valence_edge_eV": {"r²SCAN": {"+3/+2": -0.56, "+2/+1": 2.37, "+1/0": 3.12}, "r²SCAN+rVV10": {"+3/+2": -0.55, "+2/+1": 2.37, "+1/0": 3.1}, "PBEsol": {"+3/+2": -0.52, "+2/+1": 2.16, "+1/0": 2.59}, "HSE06": {"+3/+2": -0.08, "+2/+1": 3.29, "+1/0": 4.05}, "DD-PBE0": {"+3/+2": 1.23, "+2/+1": 5.21, "+1/0": 5.95}}, "methods_agree_on": {"the_stablest_charge": false, "the_sign_from_its_crystal": true, "the_sign_from_the_free_atom": true}, "by_charge": {"0": {"mean_from_its_crystal_eV": {"r²SCAN": 1.31, "r²SCAN+rVV10": 1.27, "PBEsol": 2.29}, "mean_from_the_free_atom_eV": {"r²SCAN": -2.18, "r²SCAN+rVV10": -2.48, "PBEsol": -2.46, "HSE06": -1.84, "DD-PBE0": -1.85}, "r²SCAN_lowest_sites": {"cell 1": {"film's_bonds_changed": {"broken": {"P–O": 1}}, "neighbours_Å": "O 1.92, O 1.93, O 2.19, O 2.19, O 2.43", "guest's_Bader_charge_e": 1.47, "cell's_moment_μB": 4.0, "guest's_Hirshfeld_moment_μB": 3.69, "highest_filled_level": {"over_the_film's_valence_edge_eV": 2.31, "share_on_the_guest": 0.86}, "lowest_empty_level": {"over_the_film's_valence_edge_eV": 4.88, "share_on_the_guest": 0.72}, "atoms_within_3.6_Å_of_the_guest_xyz": "O -1.78 -0.70 0.07; O 0.62 -1.34 -1.25; O -0.31 1.89 1.06; O 1.90 1.02 0.41; O 1.08 -1.91 1.03; Si 1.22 2.47 0.86; P 1.00 -2.67 -0.57; P -2.82 -1.16 -0.94; Si -1.88 2.26 1.48; Si 3.32 0.79 -0.40; O -2.07 -1.64 -2.26; O -0.41 -3.45 -0.28; O -2.27 1.03 2.44"}, "cell 2": {"from_its_crystal_eV": 1.75, "film's_bonds_changed": {"broken": {"P–O": 1}}, "neighbours_Å": "O 1.92, O 2.01, O 2.02, O 2.19", "guest's_Bader_charge_e": 1.43, "cell's_moment_μB": 4.0, "guest's_Hirshfeld_moment_μB": 3.67, "highest_filled_level": {"over_the_film's_valence_edge_eV": 2.64, "share_on_the_guest": 0.77}, "lowest_empty_level": {"over_the_film's_valence_edge_eV": 5.27, "share_on_the_guest": 0.66}}, "cell 3": {"from_its_crystal_eV": 1.25, "film's_bonds_changed": {"broken": {"P–O": 1}, "made": {"Si–O": 1}}, "neighbours_Å": "O 1.89, O 2.00, O 2.05, O 2.08", "guest's_Bader_charge_e": 1.46, "cell's_moment_μB": 4.0, "guest's_Hirshfeld_moment_μB": 3.63, "highest_filled_level": {"over_the_film's_valence_edge_eV": 3.1, "share_on_the_guest": 0.83}, "lowest_empty_level": {"over_the_film's_valence_edge_eV": 5.79, "share_on_the_guest": 0.64}}}}, "+2": {"mean_from_its_crystal_eV": {"r²SCAN": 1.82, "r²SCAN+rVV10": 1.68, "PBEsol": 2.84}, "mean_from_the_free_atom_eV": {"r²SCAN": -1.67, "r²SCAN+rVV10": -2.07, "PBEsol": -1.9, "HSE06": -2.07, "DD-PBE0": -2.97}, "r²SCAN_lowest_sites": {"cell 1": {"charge_correction_in_that_eV": 1.7, "film's_bonds_changed": "none", "neighbours_Å": "O 1.96, O 1.99, O 2.16, O 2.31", "guest's_Bader_charge_e": 1.52, "cell's_moment_μB": 4.0, "guest's_Hirshfeld_moment_μB": 3.69, "highest_filled_level": {"over_the_film's_valence_edge_eV": -0.7, "share_on_the_guest": 0.87}, "lowest_empty_level": {"over_the_film's_valence_edge_eV": 1.52, "share_on_the_guest": 0.75}}, "cell 2": {"from_its_crystal_eV": 2.15, "charge_correction_in_that_eV": 1.56, "film's_bonds_changed": {"broken": {"Si–O": 1}, "made": {"Si–O": 1}}, "neighbours_Å": "O 1.98, O 2.08, O 2.12, O 2.30, O 2.37", "guest's_Bader_charge_e": 1.54, "cell's_moment_μB": 4.0, "guest's_Hirshfeld_moment_μB": 3.71, "highest_filled_level": {"over_the_film's_valence_edge_eV": -0.13, "share_on_the_guest": 0.85}, "lowest_empty_level": {"over_the_film's_valence_edge_eV": 1.68, "share_on_the_guest": 0.79}}, "cell 3": {"from_its_crystal_eV": 1.01, "charge_correction_in_that_eV": 1.58, "film's_bonds_changed": {"broken": {"Si–O": 1}, "made": {"Si–O": 1}}, "neighbours_Å": "O 1.97, O 1.98, O 2.14, O 2.48, O 2.56", "guest's_Bader_charge_e": 1.55, "cell's_moment_μB": 4.0, "guest's_Hirshfeld_moment_μB": 3.74, "highest_filled_level": {"over_the_film's_valence_edge_eV": 0.02, "share_on_the_guest": 0.87}, "lowest_empty_level": {"over_the_film's_valence_edge_eV": 1.9, "share_on_the_guest": 0.79}}}}, "+3": {"mean_from_its_crystal_eV": {"r²SCAN": 5.37, "r²SCAN+rVV10": 5.17, "PBEsol": 6.01}, "mean_from_the_free_atom_eV": {"r²SCAN": 1.89, "r²SCAN+rVV10": 1.42, "PBEsol": 1.27, "HSE06": 1.56, "DD-PBE0": 0.82}, "r²SCAN_lowest_sites": {"cell 1": {"charge_correction_in_that_eV": 3.49, "film's_bonds_changed": {"broken": {"Si–O": 1}, "made": {"Si–O": 1}}, "neighbours_Å": "O 1.78, O 1.91, O 2.04, O 2.31", "guest's_Bader_charge_e": 1.92, "cell's_moment_μB": 3.0, "guest's_Hirshfeld_moment_μB": 2.85, "lowest_empty_level": {"over_the_film's_valence_edge_eV": -1.03, "share_on_the_guest": 0.73}}, "cell 2": {"from_its_crystal_eV": 5.67, "charge_correction_in_that_eV": 3.49, "film's_bonds_changed": {"broken": {"Si–O": 1}, "made": {"Si–O": 2}}, "neighbours_Å": "O 1.92, O 1.94, O 1.94, O 2.01, O 2.38", "guest's_Bader_charge_e": 1.92, "cell's_moment_μB": 3.0, "guest's_Hirshfeld_moment_μB": 2.8, "lowest_empty_level": {"over_the_film's_valence_edge_eV": -0.95, "share_on_the_guest": 0.75}}, "cell 3": {"from_its_crystal_eV": 4.79, "charge_correction_in_that_eV": 3.55, "film's_bonds_changed": {"broken": {"Si–O": 1}, "made": {"Si–O": 1}}, "neighbours_Å": "O 1.86, O 1.88, O 1.97, O 2.09", "guest's_Bader_charge_e": 1.95, "cell's_moment_μB": 3.0, "guest's_Hirshfeld_moment_μB": 2.78, "lowest_empty_level": {"over_the_film's_valence_edge_eV": -1.49, "share_on_the_guest": 0.77}}}}}, "doubts": ["Some of these results are doubtful; see the notes after them."], "notes_on_the_results": {"doubts": ["No lower charge than the stablest was tried."]}, "run_times": ["the guest's starting places, by geometry alone, 3 runs: 10 to 11 s each on 4 vCPUs (AMD EPYC 9755).", "relaxations with a learned potential, and not DFT, 24 runs (111 atoms): 4 to 26 s each on one shared H100.", "relaxations at each charge, in r²SCAN at the searches' cutoff, in our DFT code, 3 runs (111 atoms): 222 to 283 s each on one H100.", "relaxations at each charge, in r²SCAN at the searches' cutoff, in our DFT code, 13 runs (111 atoms): 289 to 1,159 s each on 4 vCPUs (AMD EPYC 9755).", "single points in r²SCAN, then r²SCAN+rVV10, then PBEsol, with the search for lower states, in our DFT code, 15 runs (110 to 111 atoms): 50 to 297 s each on 8 vCPUs (AMD EPYC, AMD EPYC 9755).", "single points in HSE06, then DD-PBE0, with the search for lower states, in our DFT code, 3 runs (110 atoms): 14 to 17 s each on one H200.", "relaxations of the film with the guest taken out, in r²SCAN at the searches' cutoff, in our DFT code, 6 runs (110 atoms): 127 to 435 s each on 4 vCPUs (AMD EPYC 9755).", "single points in HSE06, then DD-PBE0, with the search for lower states, in our DFT code, 12 runs (111 atoms): 29 to 57 s each on one H100.", "single points in r²SCAN, with the search for lower states, in our DFT code, 5 runs (110 atoms): 78 to 241 s each on 8 vCPUs (AMD EPYC 9755).", "the free atom in r²SCAN, in our DFT code (1 atoms): 26 s on 8 vCPUs (AMD EPYC).", "the free atom in r²SCAN+rVV10, in our DFT code (1 atoms): 35 s on 8 vCPUs (AMD EPYC).", "the free atom in PBEsol, in our DFT code (1 atoms): 19 s on 8 vCPUs (AMD EPYC).", "the free atom in HSE06, in our DFT code (1 atoms): 29 s on 8 vCPUs (AMD EPYC).", "the free atom in DD-PBE0, in our DFT code (1 atoms): 103 s on 8 vCPUs (AMD EPYC 9755).", "the guest's own crystal, relaxed in r²SCAN, in our DFT code (2 atoms): 11 s on 8 vCPUs (AMD EPYC).", "the guest's own crystal, relaxed in r²SCAN+rVV10, in our DFT code (2 atoms): 11 s on 8 vCPUs (AMD EPYC).", "the guest's own crystal, relaxed in PBEsol, in our DFT code (2 atoms): 16 s on 8 vCPUs (AMD EPYC)."]}